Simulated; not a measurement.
{"formula": "Cs2Fe(SO4)2·6H2O", "space_group": "P2_1/c", "property": "surface energy and band edges", "of": {"face": "(1 0 -2)", "termination": "half a plane of H, with half a plane of H at 0.21 Å and H at 0.62 Å beneath it as cut"}, "method": {"name": "r²SCAN+U (U = 2.5 eV on Fe) on a slab, with HSE06 for the band edges that are marked so", "program": "dft", "known_error": "Magnets with a gap are untested, and on ten faces of other crystals ionisation energies were on average 0.8 eV too low in r²SCAN and 0.4 eV off in HSE06, and up to 1.7 and 1.1 too low. No slab in those tests had a U."}, "notes": ["The slab was started in the crystal's magnetic order, and no other was tried at the face.", "The band edges are the crystal's own, and leave out the face's states in the gap.", "The moments are sizes, for each element's outermost atoms, however deep those lie. Each is within a sphere whose radius is about 0.4 of its atom's shortest bond, so a change in that bond at the face changes the value by that alone.", "The cut isn't flat, but goes round some atoms.", "The cut breaks 6.9 Cs–O (3.14 to 3.33 Å) bonds per nm², besides 6.9 H···O (1.74 to 1.81 Å) hydrogen bonds, for the two new faces together.", "The slab is bare and stoichiometric. A learned potential (PET-OMat) chose its cut and starting positions, from which r²SCAN+U relaxed it, with its middle held. A reconstruction may have been missed.", "The remaining notes are on the crystal's structure and ground state.", "In our tests on oxides, the gap in r²SCAN with a U missed measured ones by 0.5 eV on average, and was about as often too wide as too narrow.", "r²SCAN+U can choose the wrong magnetic order, or give one to a crystal that really has none."], "caution": "Some of these results are doubtful; see the notes after them.", "structure": {"cell": {"a": 6.387, "b": 12.847, "c": 9.329, "beta": 106.61}, "sites": [["Cs", "4e", 0.3546, 0.1443, 0.63], ["Fe", "2a", 0, 0, 0], ["H", "4e", 0.019, 0.6843, 0.6558], ["H", "4e", 0.0779, 0.5979, 0.7795], ["H", "4e", 0.0956, 0.1306, 0.2401], ["H", "4e", 0.3238, 0.1024, 0.2122], ["H", "4e", 0.3113, 0.6418, 0.524], ["H", "4e", 0.3325, 0.5647, 0.4006], ["S", "4e", 0.2581, 0.6453, 0.1041], ["O", "4e", 0.0029, 0.1103, 0.8256], ["O", "4e", 0.0566, 0.6818, 0.1385], ["O", "4e", 0.1685, 0.1164, 0.1632], ["O", "4e", 0.2018, 0.579, 0.9692], ["O", "4e", 0.2944, 0.5678, 0.4953], ["O", "4e", 0.3882, 0.7362, 0.0823], ["O", "4e", 0.3931, 0.5831, 0.2325]], "relaxed_in": "r²SCAN+U (U = 2.5 eV on Fe)", "starting_structure": "a measured one from the Crystallography Open Database", "slab": {"atoms": 310, "thickness_A": 21.2, "surface_cell": {"a": 12.85, "b": 13.49, "gamma": 90.0}}}, "values": {"surface_energy_J_per_m2": 0.21, "ionisation_energy_eV": 4.52, "electron_affinity_eV": 0.86, "ionisation_energy_hse06_eV": 4.78, "electron_affinity_hse06_eV": 0.46, "gap_at_face_eV": 3.38, "empty_surface_states_below_conduction_bottom_eV": 0.27, "tensile_surface_stress_averaged_over_directions_N_per_m": 0.4, "outer_atoms_move_out_from_slab_middle_A": {"H": -1.06}, "moment_within_spheres_of_topmost_atoms_μB": {"Fe": 3.5}, "their_moment_within_spheres_in_the_crystal_μB": {"Fe": 3.5}}, "ground_state": {"method": "r²SCAN+U", "program": "dft", "energy_above_hull_meV_per_atom": 0, "magnetic_order": "ferromagnetic", "kind_of_order_is_decided_in_this_method": false}, "notes_on_the_results": {"notes": ["Relaxing moves H atoms by up to 1.7 Å, so the values are of a face that has rearranged, and may no longer end as it was cut.", "The lowest of the face's empty states lies only 1.14 eV under the vacuum level, and so may reach well outside the face.", "In HSE06 the crystal and the slab may have their open shells in different states, so its band edges are less sure.", "In the slab's middle, the orbitals that have a U started from the crystal's own filling. Near its faces they went on from a thinner slab's, which had started from that too. The free atoms were slightly shaken. Some or all of the outer Fe ions ended in another filling than the crystal's. The outer ions' other fillings weren't searched, and one may lie lower.", "Another cut of this face gives 0.27 J/m².", "The remaining notes are on the crystal's structure and ground state.", "The magnetic order is undecided, since the lowest states are too close to rank with confidence."]}, "run_times": {"this_property": ["The learned potential PET-OMat, first guess at the structure, which DFT may not use (62 atoms): 20 s on 4 vCPUs (AMD EPYC).", "The learned potential PET-OMat, screening and relaxations of candidate slabs, 5 runs: from 9 s (at most 96 atoms) to 32 min (at most 200 atoms, 13 faces) on 16 vCPUs, summing to 45 min.", "r²SCAN+U relaxation in a fixed cell, 8 runs (spin-polarised): from 1.9 min (62 atoms, 6 k-points, cell with vacuum, 9 steps) to 41 min (124 atoms, 6 k-points, cell with vacuum, 28 steps) on 16 vCPUs, summing to 90 min.", "r²SCAN+U relaxation in a fixed cell, 2 runs (310 atoms, 4 k-points, spin-polarised, cell with vacuum): 14 min (6 steps) and 15 min (10 steps) on 32 vCPUs.", "r²SCAN+U single point, 13 runs (spin-polarised): from 23 s (62 atoms, 4 k-points, cell with vacuum) to 9.0 min (310 atoms, 4 k-points, cell with vacuum) on 16 vCPUs, summing to 34 min.", "r²SCAN+U single point with band energies, 5 runs (spin-polarised): from 16 s (62 atoms, 8 k-points, bands at 1 k-point) to 20 min (310 atoms, 4 k-points, bands at 14 k-points, cell with vacuum) on 16 vCPUs (AMD EPYC), summing to 45 min.", "HSE06 single point with band energies (62 atoms, 8 k-points, bands at 1 k-point, spin-polarised): 72 s on 32 vCPUs (AMD EPYC).", "HSE06 single point, 2 runs (186 atoms, 1 k-point, spin-polarised, cell with vacuum): 33 to 63 min each on 32 vCPUs.", "HSE06 single point (62 atoms, 4 k-points, spin-polarised, cell with vacuum): 39 min on 16 vCPUs (AMD EPYC).", "HSE06 single point, with its SCF unconverged (186 atoms, 1 k-point, spin-polarised, cell with vacuum): 8.0 min on 32 vCPUs (Intel Xeon).", "Together these used 140 vCPU-hours.", "These runs were for 4 cuts of its faces together."]}}